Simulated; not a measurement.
{"formula": "YPSe4", "space_group": "P-1", "property": "dielectric response", "method": {"name": "r²SCAN perturbation theory for the field, and r²SCAN+rVV10 finite displacements for the vibrations, at 0 K", "program": "dft", "known_error": "In our tests against measurements, in r²SCAN, electronic permittivities of main-group and closed-shell compounds were typically 4% too high (65 crystals), and static ones under 20 were 4% off (85, mostly measured at room temperature)."}, "notes": ["In our tests on crystals that have gaps under 1.5 eV and no Pb or Bi, the electronic permittivity was up to 40% off.", "The indices and the reflectance, at normal incidence, hold well below the gap and above the vibrations, and the polarisability is by Clausius and Mossotti's relation. A single permittivity is a mean over directions, and the single index and the reflectance follow from the mean electronic permittivity. The principal indices are listed lowest first, and the birefringence is their spread.", "Tensors have x along a and y in the plane of a and b, and a Born tensor is that of the atom at its site's listed position, with a row for each direction of the field. An element's sites are numbered in the structure's order.", "The listed frequencies are harmonic, at Γ and transverse, with each degenerate set given once. Stability away from Γ wasn't calculated.", "The remaining notes are on the crystal's structure and ground state.", "The gap in r²SCAN+rVV10 is typically 20 to 30% too narrow, by our tests."], "structure": {"cell": {"a": 6.676, "b": 6.862, "c": 7.138, "alpha": 85.67, "beta": 87.79, "gamma": 83.23}, "sites": [["Y", "2i", 0.2076, 0.2061, 0.0648], ["P", "2i", 0.3048, 0.7625, 0.7968], ["Se", "2i", 0.0861, 0.0282, 0.7352], ["Se", "2i", 0.1123, 0.5257, 0.7595], ["Se", "2i", 0.3857, 0.7688, 0.0966], ["Se", "2i", 0.4287, 0.258, 0.386]], "relaxed_in": "r²SCAN+rVV10", "starting_structure": "a calculated one from the Open Quantum Materials Database"}, "values": {"static_permittivity": 8.88, "electronic_permittivity": 6.07, "ionic_permittivity": 2.81, "refractive_index": 2.46, "principal_refractive_indices": [2.257, 2.508, 2.616], "birefringence": 0.359, "reflectance_below_the_gap": 0.179, "electronic_polarisability_Å3_per_formula_unit": 24.3, "static_permittivity_tensor": [[11.1, -0.03, -0.43], [-0.03, 9.66, 0.38], [-0.43, 0.38, 5.88]], "electronic_permittivity_tensor": [[6.79, 0, -0.29], [0, 6.26, 0.19], [-0.29, 0.19, 5.18]], "born_charges_e": [{"site": "Y", "mean": 3.22, "tensor": [[4.31, 0.19, -0.18], [-0.08, 3.24, -0.02], [0.13, 0.28, 2.12]]}, {"site": "P", "mean": 2.2, "tensor": [[3.12, 0.07, -0.23], [0.28, 2.15, 0.31], [-0.48, 0.2, 1.34]]}, {"site": "Se1", "mean": -1.37, "tensor": [[-1.53, -0.05, 0.1], [0.18, -1.76, -0.1], [0, -0.08, -0.82]]}, {"site": "Se2", "mean": -1.45, "tensor": [[-1.77, -0.27, 0.25], [-0.45, -1.92, 0.33], [0.18, 0.05, -0.67]]}, {"site": "Se3", "mean": -1.37, "tensor": [[-1.97, 0.15, 0.04], [0.07, -1.22, -0.31], [0.06, -0.29, -0.9]]}, {"site": "Se4", "mean": -1.24, "tensor": [[-2.15, -0.08, 0.01], [-0.01, -0.48, -0.21], [0.1, -0.16, -1.08]]}], "infrared_active_frequencies_cm-1": [55, 79, 109, 118, 122, 137, 144, 154, 165, 185, 209, 234, 405, 431, 464], "permittivity_that_each_adds": [0.21, 0.05, 0.19, 0.01, 0.11, 0.15, 0.44, 0.5, 0.07, 0.58, 0.13, 0.0, 0.15, 0.08, 0.15], "other_optical_frequencies_cm-1": [66, 69, 73, 88, 93, 95, 111, 132, 136, 147, 158, 171, 181, 192, 232, 410, 429, 472], "highest_polar_longitudinal_frequency_cm-1": 481}, "ground_state": {"method": "r²SCAN+rVV10", "program": "dft", "energy_above_hull_meV_per_atom": 0, "magnetic_order": "none"}, "notes_on_the_results": {"notes": ["Light that passes straight through the layers has indices of 2.500 and 2.603, which differ by 0.103.", "For a field straight across the layers the static permittivity is 5.88. Of the 2.81 that the ions add to the mean permittivity, 0.58 comes from the vibration at 185 cm⁻¹ (kinetic energy 69% Se and 27% Y), 0.50 from that at 154 cm⁻¹ (53% Se and 46% Y) and 0.44 from that at 144 cm⁻¹ (52% Se and 44% Y). The lowest vibration that adds 0.1 or more is at 55 cm⁻¹ (88% Se and 12% Y), and adds 0.21. The polar vibrations' mean frequency, weighted by what each adds and taken over inverse squares, is 127 cm⁻¹.", "The lowest optical vibration's kinetic energy is 88% Se and 12% Y, and the highest one's 82% P and 17% Se.", "The structure's symmetry forbids piezoelectricity."]}, "run_times": {"this_property": ["r²SCAN+rVV10 finite-difference Γ-point phonons with their ground state (12 atoms, 48 k-points): 4.2 min on 16 vCPUs (Intel Xeon).", "r²SCAN DFPT permittivity and Born charges with their ground state (12 atoms, 48 k-points, further k-points of its own for the field's response): 80 s on 16 vCPUs (Intel Xeon).", "Together these used 88 vCPU-minutes."]}}